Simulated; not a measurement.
{"formula": "C2H8CdCl2N4S2", "space_group": "Pmn2_1", "property": "electric field gradients and quadrupole couplings", "method": {"name": "r²SCAN+rVV10", "program": "dft", "known_error": "In our tests on 74 crystals, 83 quadrupole couplings of various elements lay typically 10% from the measured ones, and within 25% four times in five, though small ones can be far off."}, "notes": ["The gradients are for atoms at rest. Vzz is the tensor's principal value of largest size. A coupling is the size of eQVzz/h, for the isotope's tabulated quadrupole moment Q (Stone, IAEA, INDC(NDS)-0833, 2021). A site's number counts its element's sites in the structure's order.", "Our tests had no ²H, and no ¹⁴N in a molecule. Where water or a CH₃, NH₃ or NH₄ group turns, a measured coupling is an average, and can be far smaller.", "The remaining notes are on the crystal's structure and ground state.", "In a crystal of molecules, the gap in r²SCAN+rVV10 was typically 35 to 45% narrower than by G₀W₀ in our tests."], "values": {"sites": {"Cd": {"Vzz_1e21_V_per_m2": -12.2, "asymmetry": 0.13}, "C": {"Vzz_1e21_V_per_m2": 2.97, "asymmetry": 0.18}, "N1": {"Vzz_1e21_V_per_m2": -7.77, "asymmetry": 0.29, "isotope": "14N", "quadrupole_coupling_size_MHz": 3.84, "highest_NQR_line_MHz": 3.15}, "N2": {"Vzz_1e21_V_per_m2": -7.61, "asymmetry": 0.34, "isotope": "14N", "quadrupole_coupling_size_MHz": 3.76, "highest_NQR_line_MHz": 3.14}, "H1": {"Vzz_1e21_V_per_m2": 3.41, "asymmetry": 0.2, "isotope": "2H", "quadrupole_coupling_size_MHz": 0.235, "highest_NQR_line_MHz": 0.188}, "H2": {"Vzz_1e21_V_per_m2": 3.55, "asymmetry": 0.18, "isotope": "2H", "quadrupole_coupling_size_MHz": 0.245, "highest_NQR_line_MHz": 0.195}, "H3": {"Vzz_1e21_V_per_m2": 3.29, "asymmetry": 0.19, "isotope": "2H", "quadrupole_coupling_size_MHz": 0.228, "highest_NQR_line_MHz": 0.181}, "H4": {"Vzz_1e21_V_per_m2": 3.56, "asymmetry": 0.17, "isotope": "2H", "quadrupole_coupling_size_MHz": 0.246, "highest_NQR_line_MHz": 0.195}, "S": {"Vzz_1e21_V_per_m2": 20.6, "asymmetry": 0.3, "isotope": "33S", "quadrupole_coupling_size_MHz": 34.5, "highest_NQR_line_MHz": 17.5}, "Cl1": {"Vzz_1e21_V_per_m2": 5.16, "asymmetry": 0.28, "Vzz_axis": "along c (towards a neighbouring Cd)", "isotope": "35Cl", "quadrupole_coupling_size_MHz": 10.2, "highest_NQR_line_MHz": 5.16}, "Cl2": {"Vzz_1e21_V_per_m2": 9.09, "asymmetry": 0.35, "Vzz_axis": "at 78° to the line to its nearest atom, an H", "isotope": "35Cl", "quadrupole_coupling_size_MHz": 18.0, "highest_NQR_line_MHz": 9.16}}}, "structure": {"cell": {"a": 13.219, "b": 5.758, "c": 6.183}, "sites": [["Cd", "2a", 0, 0.2391, -0.0136], ["C", "4b", 0.2382, 0.8385, 0.4241], ["N", "4b", 0.1412, 0.7806, 0.4353], ["N", "4b", 0.2374, 0.9387, 0.9324], ["H", "4b", 0.0879, 0.907, 0.4421], ["H", "4b", 0.1192, 0.6125, 0.4331], ["H", "4b", 0.1644, 0.8854, 0.922], ["H", "4b", 0.209, 0.1838, 0.4579], ["S", "4b", 0.1745, 0.3809, 0.8924], ["Cl", "2a", 0, 0.2654, 0.4057], ["Cl", "2a", 0, 0.8016, 0.9268]], "relaxed_in": "r²SCAN+rVV10", "starting_structure": "a measured one from the Crystallography Open Database"}, "ground_state": {"method": "r²SCAN+rVV10", "program": "dft", "energy_above_hull_meV_per_atom": 72, "magnetic_order": "none"}, "notes_on_the_results": {"notes": ["By Löwdin's projections, Cl1's p orbital along the axis of Vzz holds 1.87 electrons, and the two across it 1.91 each on average; Cl2's p orbital along the axis of Vzz holds 1.84 electrons, and the two across it 1.93 each on average. These counts move charge from anions to cations, so they compare only between sites with like neighbours, and to about 0.03 electron. In our tests an imbalance of under 0.2 electron followed the gradient poorly.", "The remaining notes are on the crystal's structure and ground state.", "Its volume ends 6% smaller than in the measured structure from which it began. The calculation leaves out thermal and zero-point expansion."]}, "run_times": {"this_property": ["r²SCAN+rVV10 single point with electric field gradients (38 atoms, 80 k-points): 18 s on 16 vCPUs (Intel Xeon).", "r²SCAN+rVV10 single point (38 atoms, 80 k-points): 51 s on 16 vCPUs (Intel Xeon).", "Together these used 18 vCPU-minutes."]}}